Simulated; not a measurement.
{"formula": "PdAu2Al2", "space_group": "Cmc2_1", "property": "Bader charges", "method": {"name": "r²SCAN, with Bader's analysis of the density", "program": "our DFT code", "known_error": "In our tests on over 100 crystals, our DFT code's and VASP's mean charges of an element differed by 0.01 e in the median, and by about 0.3 e at most, in perchlorates, where our DFT code's match a calculation with all the electrons."}, "notes": ["Sites are numbered by element in the order of the structure's list, and are given only where an element's atoms differ by 0.05 e or more.", "A Bader charge is not an oxidation state: in a salt it's usually smaller, and in an alloy it also counts how the atoms share the space.", "Our own script averages the atoms' charges, and gives any maximum of the density on a bond between two like atoms of a non-metal or metalloid to those atoms.", "Electrons between the atoms, as in an electride, count as an atom's unless the density has a maximum there.", "The values leave out spin–orbit coupling."], "values": {"mean_charges_e": {"Pd": -0.97, "Au": -1.38, "Al": 1.87}, "charges_of_unlike_sites_e": {"Au1": -1.52, "Au2": -1.25, "Al1": 1.77, "Al2": 1.96}, "mean_basin_volumes_Å3": {"Pd": 19.6, "Au": 23.3, "Al": 7.0}}, "structure": {"cell": {"a": 4.265, "b": 13.985, "c": 5.374}, "sites": [["Pd", "4a", 0, 0.1325, 0], ["Au", "4a", 0, 0.3279, 0.1648], ["Au", "4a", 0, 0.4641, 0.7464], ["Al", "4a", 0, 0.0579, 0.5352], ["Al", "4a", 0, 0.2798, 0.6766]], "relaxed_in": "r²SCAN", "starting_structure": "a calculated one from the Alexandria database"}, "ground_state": {"method": "r²SCAN", "program": "our DFT code", "energy_above_hull_meV_per_atom": 51, "magnetic_order": "none"}, "run_times": {"this_property": ["Our DFT code, r²SCAN single point with Bader charges (10 atoms, 576 k-points): 56 s on 4 vCPUs (AMD EPYC)."]}}